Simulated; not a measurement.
{"formula": "Pd12Pt3Al", "space_group": "P4/mmm", "property": "relaxed structure and formation energy", "method": {"name": "r²SCAN", "program": "dft", "known_error": "On alloys and other crystals with few anions or none in our tests, it missed measured formation enthalpies by 0.05 eV per atom and volumes by 1.5% on average. Its competing phases and elements may have used any of our builds. Put on one zero, their energies agreed within 0.13 meV per atom in nine of ten, but about one magnetic run in fifty ended in another state."}, "notes": ["A learned potential took the relaxation's first steps, and DFT finished it. No distortion of lower symmetry was looked for, except any that an order of spins or orbitals brings, so the crystal may be unstable against one.", "The values with spin–orbit coupling rest on a further run, with no atom moved and the spins started along c. All the others leave it out.", "The hull is built from a list of measured and predicted phases of these elements, in the same method. Most of those were relaxed by a learned potential and then loosely by DFT, which in a few left the potential's cell as it was.", "In our tests the cohesive energies of 22 transition metals missed by 0.4 eV per atom on average, and a compound carries its elements' errors in proportion.", "The states at the Fermi level are averaged over about 0.1 eV.", "A label such as Pd1 counts that element's sites, in the structure's order.", "The formation energy is relative to fcc Pd (ferromagnetic in r²SCAN, unlike the real metal; the moments lower that metal by about 10 meV per Pd atom), fcc Pt and fcc Al.", "Our list of phases has no other structure of this formula, so none was compared."], "caution": "Some of these results are doubtful; see the notes after them.", "structure": {"cell": {"a": 3.903, "c": 15.61}, "sites": [["Pd", "1a", 0, 0, 0], ["Pd", "1b", 0, 0, 0.5], ["Pd", "2g", 0, 0, 0.2533], ["Pd", "4i", 0, 0.5, 0.1255], ["Pd", "4i", 0, 0.5, 0.3799], ["Pt", "1c", 0.5, 0.5, 0], ["Pt", "2h", 0.5, 0.5, 0.2504], ["Al", "1d", 0.5, 0.5, 0.5]], "relaxed_in": "r²SCAN", "before_relaxation": {"source": "a calculated one from the Alexandria database", "space_group": "P4/mmm", "cell": {"a": 3.934, "c": 15.798}, "sites": [["Pd", "1a", 0, 0, 0], ["Pd", "1b", 0, 0, 0.5], ["Pd", "2g", 0, 0, 0.2533], ["Pd", "4i", 0, 0.5, 0.1256], ["Pd", "4i", 0, 0.5, 0.3798], ["Pt", "1c", 0.5, 0.5, 0], ["Pt", "2h", 0.5, 0.5, 0.2506], ["Al", "1d", 0.5, 0.5, 0.5]]}}, "values": {"formation_energy_eV_per_atom": -0.174, "energy_above_hull_meV_per_atom": 18, "cohesive_energy_eV_per_atom": 4.54, "band_gap_eV": 0.0, "states_at_fermi_level_per_eV_per_atom": 1.4, "unenhanced_sommerfeld_coefficient_mJ_per_K2_per_mol_of_atoms": 3.3, "density_g_per_cm3": 13.19, "volume_Å3_per_atom": 14.86, "magnetic_order": "ferromagnetic", "kind_of_order_is_decided_in_this_method": false, "net_moment_μB_per_formula_unit": 2.55, "formation_energy_with_spin_orbit_eV_per_atom": -0.18, "band_gap_with_spin_orbit_eV": 0.0, "dimensions_of_bonding": 3, "is_polar": false, "nearest_neighbours_Å": {"Pd–Al": 2.71, "Pd–Pd": 2.71, "Pd–Pt": 2.76}, "neighbours": {"Pd1, Pd3 and Pd4": "4 Pt at 2.76 to 2.77 Å and 8 Pd at 2.76 to 2.79 Å [cuboctahedron]", "Pd2": "8 Pd at 2.71 Å and 4 Al at 2.76 Å [cuboctahedron]", "Pd5": "8 Pd (2 at 2.71, 4 at 2.76 and 2 at 2.78 Å), 2 Al at 2.71 Å and 2 Pt at 2.81 Å [cuboctahedron]", "Pt1 and Pt2": "12 Pd at 2.76 to 2.81 Å [cuboctahedron]", "Al": "12 Pd (8 at 2.71 and 4 at 2.76 Å) [cuboctahedron]"}, "shortest_distances_of_other_pairs_Å": {"Pt–Al": 3.9, "Pt–Pt": 3.9, "Al–Al": 3.9}, "lowest_mixture_of_other_formulas": [{"formula": "Pd3Pt", "space_group": "Cmmm", "share_of_atoms": 0.611, "formation_energy_eV_per_atom": -0.026, "structure_is_by_analogy": true}, {"formula": "Pd5Al", "space_group": "Pnma", "share_of_atoms": 0.333, "formation_energy_eV_per_atom": -0.463, "structure_is_from": "the Materials Project"}, {"formula": "Pd2Pt5Al", "space_group": "I4/mmm", "share_of_atoms": 0.056, "formation_energy_eV_per_atom": -0.395, "structure_is_by_analogy": true}], "energy_above_that_mixture_meV_per_atom": 18}, "notes_on_the_results": {"notes": ["The relaxed crystal is itself among the listed phases, one from Alexandria.", "The magnetic order is undecided, since the lowest states are too close to rank with confidence. DFT often gives a metal weak moments that the real one lacks, so this one's may not be real.", "Its states at the Fermi level have no value with spin–orbit coupling, since the ground state and the further runs with it and without it don't all have the same net moment, which may or may not be the coupling's doing.", "The moments vanish in a run with spin–orbit coupling, so the magnetic order that is given may exist only without it."]}, "run_times": {"relaxation_and_ground_state": ["The learned potential PET-MAD, first guess at the structure, which DFT may not use (16 atoms): 16 s on 4 vCPUs (Intel Xeon).", "r²SCAN single point, 4 runs (16 atoms): from 16 s (32 k-points, spin-polarised) to 48 s (200 k-points, spin-polarised, light settings) on 4 vCPUs (Intel Xeon), summing to 2.3 min.", "r²SCAN single point, 30 runs: from 11 s (16 atoms, 243 k-points, spin-polarised, light settings) to 4.1 min (32 atoms, 100 k-points, spin-polarised, light settings) on 16 vCPUs, summing to 24 min.", "r²SCAN relaxation, 6 runs: from 21 s (16 atoms, 196 k-points, spin-polarised, 5 steps) to 6.3 min (32 atoms, 576 k-points, spin-polarised, 4 steps) on 16 vCPUs, summing to 10 min.", "r²SCAN single point (32 atoms, 128 k-points, spin-polarised, light settings): 2.1 min on 16 vCPUs (AMD EPYC).", "r²SCAN single point with band energies (16 atoms, 1,152 k-points, bands at 111 k-points, spin-polarised): 43 s on 16 vCPUs (AMD EPYC).", "r²SCAN single point with density of states (16 atoms, 98 k-points, 784-point k-mesh for the density of states, spin-polarised): 16 s on 16 vCPUs (AMD EPYC).", "r²SCAN+SOC single point with density of states, 2 runs (16 atoms, 98 k-points, 784-point k-mesh for the density of states): 53 to 78 s each on 16 vCPUs (AMD EPYC).", "r²SCAN+SOC single point with density of states (16 atoms, 98 k-points, 784-point k-mesh for the density of states): 27 min on 16 vCPUs (Intel Xeon).", "Together these used 18 vCPU-hours."]}}